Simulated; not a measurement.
{"formula": "MoB3", "space_group": "R-3m", "property": "surface energy and work function", "of": {"face": "(0 0 0 1)", "termination": "half a plane of Mo, with 3 B at 1.54 Å beneath it as cut"}, "method": {"name": "r²SCAN on a slab", "program": "dft", "known_error": "In our r²SCAN tests, work functions were 0.2 eV too low on average and up to 0.7 (37 faces of 16 crystals), and five elements' mean surface energies within 21% of measurement; compounds' are untested."}, "notes": ["The surface stress is rough: in our test on one face of a metal, it went from 0.8 to 1.9 N/m with the mesh and the thickness.", "The cut leaves half of one plane on each side, and a face that ends in a whole plane can have very different values.", "The cut breaks 51.1 Mo–B (2.34 Å) and 12.8 Mo–Mo (3.01 Å) bonds per nm², for the two new faces together.", "The slab is bare and stoichiometric. A learned potential (PET-OMat) chose its cut and starting positions, from which r²SCAN relaxed it. A reconstruction may have been missed, and no other thickness was tried."], "values": {"surface_energy_J_per_m2": 3.64, "work_function_eV": 2.59, "tensile_surface_stress_averaged_over_directions_N_per_m": 1.4, "outer_atoms_move_out_from_slab_middle_A": {"Mo": -0.21}}, "structure": {"cell": {"a": 5.205, "c": 9.353}, "sites": [["Mo", "6c", 0, 0, 0.1647], ["B", "18f", 0.3349, 0, 0]], "relaxed_in": "r²SCAN", "starting_structure": "a calculated one from the Materials Project", "slab": {"atoms": 32, "thickness_A": 12.5, "surface_cell": {"a": 5.2, "b": 5.2, "gamma": 120.0}}}, "ground_state": {"method": "r²SCAN", "program": "dft", "energy_above_hull_meV_per_atom": 2, "magnetic_order": "none"}, "notes_on_the_results": {"notes": ["Another cut of this face gives 3.83 J/m², as the mean of its two sides.", "Another cut of this face gives 3.42 J/m²."]}, "run_times": {"this_property": ["The learned potential PET-OMat, first guess at the structure, which DFT may not use (8 atoms): 11 s on 4 vCPUs (AMD EPYC).", "The learned potential PET-OMat, screening and relaxations of candidate slabs, 4 runs (at most 112 atoms): from 32 s (1 face) to 3.4 min (13 faces) on 16 vCPUs, summing to 5.6 min.", "r²SCAN relaxation in a fixed cell, 3 runs (cell with vacuum): from 29 s (32 atoms, 49 k-points, 5 steps) to 1.9 min (32 atoms, 63 k-points, 6 steps) on 4 vCPUs (AMD EPYC), summing to 2.9 min.", "r²SCAN relaxation in a fixed cell, 2 runs (cell with vacuum): 8 s (32 atoms, 49 k-points, 7 steps) and 50 s (64 atoms, 36 k-points, 6 steps) on 16 vCPUs (AMD EPYC).", "r²SCAN single point, 8 runs: from 17 s (8 atoms, 2,541 k-points) to 2.5 min (32 atoms, 143 k-points, cell with vacuum) on 4 vCPUs, summing to 7.5 min.", "r²SCAN single point (64 atoms, 78 k-points, cell with vacuum): 47 s on 16 vCPUs (AMD EPYC).", "r²SCAN relaxation in a fixed cell (32 atoms, 49 k-points, cell with vacuum, 5 steps): 10 s on 16 vCPUs (AMD EPYC).", "r²SCAN single point (32 atoms, 121 k-points, cell with vacuum): 11 s on 16 vCPUs (AMD EPYC).", "Together these used 2.8 vCPU-hours.", "These runs were for 6 cuts of its faces together."]}}